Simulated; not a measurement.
{"material": "A free film of tetragonal (P4₂/nmc) Hf0.5Zr0.5O2 with (110) faces, 6 layers of cations thick, at +1.5% biaxial strain, bare", "series": ["A free film of tetragonal (P4₂/nmc) Hf0.5Zr0.5O2 with (110) faces, 6 layers of cations thick, bare. What changes is the strain.", "A free film of a compound in the phase tetragonal (P4₂/nmc) with (110) faces, 6 layers of cations thick, at +1.5% biaxial strain, bare. What changes is the compound.", "A free film of Hf0.5Zr0.5O2 with faces that come from the fluorite cube's {100}, 6 layers of cations thick, at +1.5% biaxial strain, bare. What changes is the phase and its face."], "method": "Plane-wave PAW DFT in VASP 6.6.1, with static nuclei and a 600 eV cutoff, on a neutral periodic film of Hf6Zr6O24 with 14 Å of vacuum and a dipole correction. It was cut from the crystal's r²SCAN+rVV10 structure (indexed on a cell of 3.580, 3.580 and 5.181 Å at 90.0°, 90.0° and 90.0°), with a face of 5.138 × 5.258 Å at 90.0°. Hf and Zr fill alternate planes, which cross the film. Energies are on a 2×2 k-mesh that is shifted off Γ. Levels are on a 2×2 one with Γ, which can miss a band's edge, and so are HSE06's energies, as differences from r²SCAN+rVV10's. One-shot HSE06 is HSE06's energy and levels on r²SCAN+rVV10's orbitals, without self-consistency. There is no vibrational energy, substrate or electrode. The learned potential PET-MAD, with an electrostatic term of ours, relaxed 178 arrangements of a face on 1 cut between the layers of cations, with the inside held, and then 51 whole films. It also relaxed 23 starts made from the forms that like films take at another thickness or strain, in a smaller cell or in a like compound, or from its own with Hf and Zr exchanged. With steps from PET-MAD, r²SCAN+rVV10 relaxed 8 structures, and this is the lowest that keeps the phase. The others ended -0.71, -0.97, -1.01, -1.01, -1.01, -1.89 and -2.48 eV from it. No larger cell was searched, and no other phase unless this film or a like one fell into it. It was held to the symmetry that it was cut with. The other functionals' values are single points on that structure and on its crystal's. By our own marks, a film keeps its phase if at most a twentieth of its middle layers' bonds break, as few are new, and as vectors they lie within 0.3 Å of the crystal's on average, and keep 40% of the differences between their lengths. A bond that moves by over 1.2 Å counts as broken.", "known_errors": ["r²SCAN+rVV10's bare surface energies, as means over Wulff shapes, against 17 measured on oxides, nearly all by calorimetry on powders: 28% off on average (our mark is 25%), and 7 are too large in size; the changes between them are 79% off (mark 50%), and 37 of 49 go the right way. This missed our marks. The measurements disagree too: monoclinic ZrO2 has 3.45 J/m² by its heat of solution (Radha et al., 2009), and 1.93 by that of adsorbing water (Drazin and Castro, 2015).", "r²SCAN+rVV10's shifts of the outer atoms, against 18 from diffraction on TiO2, Al2O3, MgO and ZnO: 64% off on average (our mark is 40%), and 12 are too large in size; 16 of 18 have the right sign. This missed our marks.", "The crystals' ionisation energies in HSE06, one-shot or self-consistent, against 9 from photoemission on oxides and GaN: 7% off on average (our mark is 10%), and 3 are too large in size; the changes between them are 71% off (mark 50%), and 24 of 27 go the right way. This missed our marks.", "A search with twice the effort, from another seed, found a lower form, by over 0.02 J/m², in 0 of 40 bare films that keep their phase. The largest gain was 0.00 J/m², or 0% of their mean surface energy.", "The records give the forms so found, but a film with no such start may have missed as much.", "In PBEsol, Quantum ESPRESSO's energies for each area differ from VASP's by 1.1% on average, in 82 of our bare films.", "On average over the 306 of our bare Hf0.5Zr0.5O2 films that had both, one-shot HSE06 differs from self-consistent HSE06 by 0.2% in the energy for each area, +0.05 eV (+0.6%) in the ionisation energy and +0.13 eV (+2.4%) in the gap."], "thickness_at_the_crystal's_density_nm": 1.51, "r²SCAN+rVV10_phase": "Of the 48 bonds that its middle has as cut, it has broken 0, and it has made 0 new. As vectors they lie 0.15 Å from the crystal's, and have 99% of the differences between their lengths. The coordination there is 6.3. So it keeps its phase, but only while its symmetry is held. Without its symmetry, the lowest film that was found lies 2.48 eV a cell (207 meV per cation) lower in r²SCAN+rVV10, at the same lattice. Of the 48 bonds that that one's middle has as cut, it has broken 9, and it has made 0 new. As vectors they lie 0.81 Å from the crystal's, and have -1% of the differences between their lengths. The coordination there is 6.6. So it has left its phase, as it was cut. Of the compound's crystals that we calculated, each turned and strained to fit, the nearest to its middle is monoclinic (P2₁/c), with the atoms a root-mean-square 0.08 Å off, and the next is non-polar orthorhombic (Pbcn), at 0.37 Å.", "energies": {"about": "The film's energy over that of its crystal under the same strain, for the area of its two faces, so it's their mean.", "surface_energy_J_per_m2": {"r²SCAN+rVV10": 2.279, "r²SCAN": 2.018, "PBEsol": 1.949, "LDA": 2.259, "one-shot HSE06": 1.914, "HSE06": 1.911, "spread_as_percent_of_the_main_value": 16}, "the_compound's_usual_phase": "monoclinic (P2₁/c)", "the_film's_energy_over_that_phase's_crystal_meV_per_cation": {"r²SCAN+rVV10": 755.3, "r²SCAN": 692.7, "PBEsol": 677.9, "LDA": 767.9, "one-shot HSE06": 683.6, "HSE06": 682.2}, "its_own_crystal's_part_of_that_meV_per_cation": {"r²SCAN+rVV10": 114.6, "r²SCAN": 125.6, "PBEsol": 130.2, "LDA": 133.1, "one-shot HSE06": 145.6, "HSE06": 145.0}}, "r²SCAN+rVV10_stress": {"about": "The film's stress beyond its crystal's, as the mean of its two faces. It's positive where a face would shrink, and x is along the cell's first axis.", "surface_stress_N_per_m": {"xx": 3.72, "yy": 6.38, "xy": 0.01}, "the_crystal's_own_GPa": {"xx": 7.26, "yy": 4.95, "xy": 0.0}}, "levels_eV": {"the_top's_vacuum_over_the_bottom's": {"r²SCAN+rVV10": 0.0, "r²SCAN": 0.0, "PBEsol": 0.0, "LDA": 0.0, "HSE06": 0.0}, "about_the_edges": "Against the vacuum beside each face. The film's own edges are its last filled and first empty levels, wherever in the film they lie. The crystal's edges are those of the bulk, placed by the mean potential at the middle layers' cations, so they leave out surface states and confinement.", "the_film's_own_edges": {"r²SCAN+rVV10": {"top": {"ionisation_energy": 7.23, "electron_affinity": 3.59}, "bottom": {"ionisation_energy": 7.23, "electron_affinity": 3.59}, "gap": 3.63}, "one-shot HSE06": {"top": {"ionisation_energy": 7.99, "electron_affinity": 3.12}, "bottom": {"ionisation_energy": 8.0, "electron_affinity": 3.12}, "gap": 4.87}, "HSE06": {"top": {"ionisation_energy": 7.94, "electron_affinity": 3.2}, "bottom": {"ionisation_energy": 7.94, "electron_affinity": 3.2}, "gap": 4.74}}, "the_crystal's_edges": {"r²SCAN+rVV10": {"top": {"ionisation_energy": 8.02, "electron_affinity": 3.26}, "bottom": {"ionisation_energy": 8.02, "electron_affinity": 3.26}, "gap": 4.76}, "one-shot HSE06": {"top": {"ionisation_energy": 8.72, "electron_affinity": 2.74}, "bottom": {"ionisation_energy": 8.72, "electron_affinity": 2.74}, "gap": 5.98}, "HSE06": {"top": {"ionisation_energy": 8.72, "electron_affinity": 2.84}, "bottom": {"ionisation_energy": 8.72, "electron_affinity": 2.84}, "gap": 5.88}}}, "r²SCAN+rVV10_structure": {"about": "Coordinations are Hoppe's effective ones, with their weighted bond lengths. An anion's charge is Bader's, with its hydrogens'. A face's anions are those down to 1.2 Å under its outer layer of cations.", "space_group_within_0.05_A": "P222_1", "its_cut_leaves_two_like_faces": true, "the_crystal": {"coordination": 6.3, "bond_A": 2.147, "bader_charge_e": 2.67, "anions": ["8 O on 4 cations at 2.24 Å, -1.34 e"]}, "layers_of_cations_from_the_top": {"coordination": [5.0, 6.0, 6.3, 6.3, 6.0, 5.0], "bond_A": [2.09, 2.15, 2.147, 2.147, 2.15, 2.09], "bader_charge_e": [2.61, 2.67, 2.67, 2.67, 2.67, 2.61]}, "spacings_between_them_A": [2.569, 2.544, 2.532, 2.544, 2.569], "their_changes_from_the_crystal's_percent": [2.1, 1.1, 0.6, 1.1, 2.1], "each_face's_anions_and_any_foreign_ones_inside": {"top": ["2 O on 2 cations at 2.06 Å, -1.27 e", "2 O on 4 cations at 2.26 Å, -1.35 e"], "bottom": ["2 O on 2 cations at 2.06 Å, -1.27 e", "2 O on 4 cations at 2.26 Å, -1.35 e"]}, "cell_A": [[5.138, 0.0, 0.0], [0.0, 5.258, 0.0], [0.0, 0.0, 28.6]], "fractional_positions": {"O": "0.7487 0.7434 0.7551; 0.2513 0.2566 0.7551; 0.2492 0.7711 0.6903; 0.7508 0.2289 0.6903; 0.2677 0.2832 0.6669; 0.7323 0.7168 0.6669; 0.7460 0.2973 0.5943; 0.2540 0.7027 0.5943; 0.7356 0.8089 0.5823; 0.2644 0.1911 0.5823; 0.2500 0.3214 0.5000; 0.2500 0.7992 0.5000; 0.7500 0.2008 0.5000; 0.7500 0.6786 0.5000; 0.7644 0.8089 0.4177; 0.2356 0.1911 0.4177; 0.7540 0.2973 0.4057; 0.2460 0.7027 0.4057; 0.2323 0.2832 0.3331; 0.7677 0.7168 0.3331; 0.2508 0.7711 0.3097; 0.7492 0.2289 0.3097; 0.2487 0.2566 0.2449; 0.7513 0.7434 0.2449", "Zr": "0.0000 0.0000 0.7264; 0.5000 0.0000 0.6325; 0.0000 0.0000 0.5424; 0.5000 0.0000 0.4576; 0.0000 0.0000 0.3675; 0.5000 0.0000 0.2736", "Hf": "0.5000 0.5000 0.7197; 0.0000 0.5000 0.6339; 0.5000 0.5000 0.5461; 0.0000 0.5000 0.4539; 0.5000 0.5000 0.3661; 0.0000 0.5000 0.2803"}}, "run_times": ["a crystal's r²SCAN+rVV10 relaxation in VASP, with steps from PET-MAD, 6 runs (12 to 24 atoms): 246 to 776 s each on 16 vCPUs (AMD EPYC, Intel Xeon).", "a search of the faces with the learned potential PET-MAD, 2 runs (36 atoms): 222 to 306 s each on 16 vCPUs (AMD EPYC).", "a film's r²SCAN+rVV10 relaxation in VASP, with steps from PET-MAD, 14 runs (36 atoms): 595 to 2,180 s each on 16 vCPUs (AMD EPYC, Intel Xeon).", "relaxations with the learned potential PET-MAD, 3 runs (36 atoms): 55 to 88 s each on 8 vCPUs (AMD EPYC, Intel Xeon).", "a film's single points in VASP, in r²SCAN+rVV10, r²SCAN, PBEsol and the LDA, with Bader's charges by critic2 (36 atoms): 473 s on 16 vCPUs (AMD EPYC).", "a film's one-shot HSE06 single point in VASP, after one in r²SCAN+rVV10 (36 atoms): 364 s on 16 vCPUs (AMD EPYC).", "a film's HSE06 single point in VASP, after one in r²SCAN+rVV10 (36 atoms): 3,476 s on 32 vCPUs (AMD EPYC).", "a crystal's single points in VASP, in r²SCAN+rVV10, r²SCAN, PBEsol and the LDA, with Bader's charges by critic2, 2 runs (12 atoms): 136 to 174 s each on 8 vCPUs (Intel Xeon).", "a crystal's one-shot HSE06 single point in VASP, after one in r²SCAN+rVV10, 4 runs (12 atoms): 97 to 210 s each on 8 vCPUs (AMD EPYC).", "a crystal's HSE06 single point in VASP, after one in r²SCAN+rVV10, 2 runs (12 atoms): 699 to 750 s each on 16 vCPUs (AMD EPYC, Intel Xeon).", "a crystal's single points in VASP, in r²SCAN+rVV10, r²SCAN, PBEsol and the LDA, with Bader's charges by critic2, 2 runs (12 atoms): 192 to 322 s each on 16 vCPUs (AMD EPYC).", "a crystal's HSE06 single point in VASP, after one in r²SCAN+rVV10, 2 runs (12 atoms): 929 to 1,123 s each on 32 vCPUs (AMD EPYC)."]}